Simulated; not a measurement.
{"formula": "MgFeRh4Al2", "space_group": "P4/mmm", "property": "electric field gradients and quadrupole couplings", "method": {"name": "r²SCAN", "program": "dft", "known_error": "In our tests on 74 crystals, none a known magnet or with a U, 83 quadrupole couplings lay typically 10% from the measured ones, but small ones can be far off, and in four salts with nearly degenerate d orbitals Fe's Mössbauer splittings were mostly 1.6 to 3 times too large."}, "notes": ["The gradients are for atoms at rest. Vzz is the tensor's principal value of largest size. A coupling is the size of eQVzz/h, for the isotope's tabulated quadrupole moment Q (Stone, IAEA, INDC(NDS)-0833, 2021). A site's number counts its element's sites in the structure's order.", "The gradients are those of the magnetic state, whose order, uneven filling of the orbitals or slight distortion can give a site a gradient or an asymmetry that the structure's symmetry forbids. Where it makes a site's atoms differ, the largest is given. An NQR line leaves out the hyperfine field of that order, which would split it.", "The remaining notes are on the crystal's structure and ground state.", "r²SCAN can give a metal moments that are too large, or that the real one lacks, and can choose the wrong order."], "caution": "Some of these results are doubtful; see the notes after them.", "values": {"sites": {"Mg": {"Vzz_1e21_V_per_m2": -0.06, "asymmetry": 0.0, "isotope": "25Mg", "quadrupole_coupling_size_MHz": 0.269, "highest_NQR_line_MHz": 0.081}, "Fe": {"Vzz_1e21_V_per_m2": 0.7, "asymmetry": 0.0}, "Rh": {"Vzz_1e21_V_per_m2": 0.33, "asymmetry": 0.98}, "Al1": {"Vzz_1e21_V_per_m2": -0.22, "asymmetry": 0.0, "Vzz_axis": "along c", "isotope": "27Al", "quadrupole_coupling_size_MHz": 0.791, "highest_NQR_line_MHz": 0.237}, "Al2": {"Vzz_1e21_V_per_m2": 0.21, "asymmetry": 0.0, "Vzz_axis": "along c", "isotope": "27Al", "quadrupole_coupling_size_MHz": 0.739, "highest_NQR_line_MHz": 0.222}}}, "structure": {"cell": {"a": 4.24, "c": 6.012}, "sites": [["Mg", "1a", 0, 0, 0], ["Fe", "1d", 0.5, 0.5, 0.5], ["Rh", "4i", 0, 0.5, 0.2563], ["Al", "1b", 0, 0, 0.5], ["Al", "1c", 0.5, 0.5, 0]], "relaxed_in": "r²SCAN", "starting_structure": "a calculated one from the Open Quantum Materials Database"}, "ground_state": {"method": "r²SCAN", "program": "dft", "energy_above_hull_meV_per_atom": 0, "magnetic_order": "ferromagnetic"}, "notes_on_the_results": {"notes": ["By Löwdin's projections, Al1's p orbital along the axis of Vzz holds 0.82 electrons, and the two across it 0.79 each on average; Al2's p orbital along the axis of Vzz holds 0.82 electrons, and the two across it 0.85 each on average. These counts move charge from anions to cations, so they compare only between sites with like neighbours, and to about 0.03 electron. In our tests an imbalance of under 0.2 electron followed the gradient poorly.", "At Mg, Fe and Rh, a coarser mesh of k-points may change the gradient by up to a quarter, or by 0.04 × 10²¹ V/m² where it is small.", "Where the asymmetry is near 1, Vzz's sign and axis say little."]}, "run_times": {"this_property": ["r²SCAN single point with electric field gradients, 2 runs (8 atoms, spin-polarised): 28 s (1,694 k-points) and 48 s (3,528 k-points) on 16 vCPUs (AMD EPYC).", "r²SCAN single point (8 atoms, 810 k-points, spin-polarised): 48 s on 4 vCPUs (AMD EPYC).", "Together these used 23 vCPU-minutes."]}}